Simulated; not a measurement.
{"formula": "LaYCrN4", "space_group": "P2_1/m", "property": "large polarons", "method": {"name": "r²SCAN, by Fröhlich's model and Feynman's solution of it, from the band masses, the Born charges and the vibrations at Γ", "program": "dft", "known_error": "In our tests on six simple semiconductors and halides, the electrons' coupling lay within 20% of the value that follows from measurements in five (listed by Devreese, arXiv:cond-mat/0004497) and was half of it in CuCl (whose measured phonon we took from memory), and holes, edges of d or f bands and compounds of Pb, Bi or Po weren't tested."}, "notes": ["Masses are in electron masses, at the polar phonons' energy from each band edge, and α is the Fröhlich coupling. The model leaves out short-range forces, which can trap a carrier whatever its α.", "Here k is in the reciprocal vectors of the cell that is given.", "The remaining notes are on the crystal's structure and ground state.", "The gap in r²SCAN is typically 20 to 30% too narrow, by our tests."], "caution": "Some of these results are doubtful; see the notes after them.", "values": {"electron_frohlich_coupling": null, "electron_polaron_binding_meV": null, "electron_polaron_mass_m_e": null, "hole_frohlich_coupling": null, "hole_polaron_binding_meV": null, "hole_polaron_mass_m_e": null, "mean_longitudinal_polar_phonon_meV": null}, "structure": {"cell": {"a": 5.566, "b": 5.528, "c": 6.913, "beta": 108.19}, "sites": [["La", "2e", 0.218, 0.25, 0.4316], ["Y", "2e", 0.2937, 0.25, 0.9618], ["Cr", "2e", 0.7397, 0.25, 0.8119], ["N", "2e", 0.9143, 0.25, 0.0602], ["N", "2e", 0.9383, 0.25, 0.6618], ["N", "4f", 0.4651, 0.5067, 0.2418]], "relaxed_in": "r²SCAN", "starting_structure": "a calculated one from the Alexandria database"}, "ground_state": {"method": "r²SCAN", "program": "dft", "energy_above_hull_meV_per_atom": 44, "magnetic_order": "none"}, "notes_on_the_results": {"notes": ["A vibration at Γ is imaginary, at 60i cm⁻¹, so the crystal would distort. That vibration's kinetic energy is 55% Y, 31% N and 13% La.", "ε∞ is 6.93. What follows is for the undistorted crystal, and leaves out any vibration that stays imaginary with the long wave's own field. By the others, 1/ε∞ − 1/ε₀, as a mean over directions, is 0.101. The longitudinal polar modes that screen most lie between 19 and 109 meV. One mean stands for them only roughly. Of all this, only ε∞ counts as a value.", "Electrons, at Γ: the conductivity mass is 2.3, and α uses ⟨√m⟩² = 2.7. Summed over the polar modes, α is 2.88, and with a mean phonon of 49 meV the length √(ħ/2mω) is 5.4 Å. The polaron is bound by 145 meV, and its mass is 5.4. With the band's anisotropy, the coupling is taken to add to the polaron's mass as α = 3.78 would in a round band. By direction and band, the masses run from about 1.0 to 7.8 or more, so one mass stands for them only roughly. So heavy a carrier, with so short a length, may really be a small polaron, which this model doesn't describe. None of these numbers for the electrons counts as a value, since the crystal would distort.", "Holes, at the zone-boundary point k = (0.5, 0, 0): the conductivity mass is 1.7, and α uses ⟨√m⟩² = 2.3. Summed over the polar modes, α is 2.60, and with a mean phonon of 49 meV the length √(ħ/2mω) is 5.8 Å. The polaron is bound by 133 meV, and its mass is 4.3. With the band's anisotropy, the coupling is taken to add to the polaron's mass as α = 3.99 would in a round band. By direction and band, the masses run from about 0.65 to 7.5 or more, so one mass stands for them only roughly. So heavy a carrier, with so short a length, may really be a small polaron, which this model doesn't describe. None of these numbers for the holes counts as a value, since the crystal would distort."]}, "run_times": {"this_property": ["r²SCAN DFPT Γ-point phonons, permittivity and Born charges with their ground state (14 atoms, 72 k-points, further k-points of its own for the field's response): 41 s on 16 vCPUs (AMD EPYC).", "r²SCAN single point with band energies, 2 runs (14 atoms, 48 k-points, bands at 105 k-points): 9 to 10 s each on 16 vCPUs (AMD EPYC).", "r²SCAN single point with band energies, 3 runs (14 atoms, 48 k-points): from 10 s (bands at 1 k-point) to 12 s (bands at 10 k-points) on 4 vCPUs (AMD EPYC), summing to 34 s.", "Together these used 18 vCPU-minutes."]}}